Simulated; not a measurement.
{"formula": "Sr4SbAsO", "space_group": "I4mm", "property": "point defect", "of": {"defect": "Ho on Sr's site", "site": ["Sr", "4b", 0, 0.5, 0.1608]}, "method": {"name": "HSE06 supercell at one k-point, with the atoms held where r²SCAN+rVV10 left them after a search in PBEsol, and corrected for its size, with the 4f electrons of Ho held in the core, as many as Ho³⁺ has", "program": "VASP 6.6.1, with our DFT code for the band gap and the permittivities, and pydefect 0.10.1 for the correction", "known_error": "This sort of defect wasn't checked systematically, but donors' levels deeper than 0.1 eV were 0.3 eV from measured ones on average, and anion vacancies' 0.5 eV; any level at which the 4f shell of Ho gains or loses an electron is missing, and so is any charge that needs one."}, "notes": ["Charges from +1 to −3 were calculated, in a supercell of 56 atoms whose images lie 9.7 Å apart. There, at one mean-value k-point, away from Γ, VASP relaxed 19 defect structures with PBEsol, and then, with r²SCAN+rVV10, the best at each charge that the defect held. A relaxation stops, often at its first step in the second functional, once it is predicted to gain under 4 meV more in the first or 8 meV in the second, and that gain is counted. One that runs out of steps may have up to 50 meV left. The size correction (after Kumagai and Oba) uses a static permittivity of 14 to 21 by axis. Of three sites it is on the one that is lowest at a charge of +1, by 0.72 and 1.25 eV in PBEsol. Its other charges were started only there, and on another site its levels may differ.", "Only the nearest neighbours are listed, so longer bonds may be left out.", "A shallow level's depth isn't the hybrid's own, since the model takes its mass and permittivity from the study in r²SCAN.", "The remaining notes are on the crystal's structure and ground state.", "The gap in r²SCAN+rVV10 is typically 20 to 30% too narrow, by our tests.", "With spin–orbit coupling a gap in r²SCAN+rVV10 is usually too narrow, so it needn't be nearer the real one than the gap without."], "caution": "Some of these results are doubtful; see the notes after them.", "values": {"host_band_gap_eV": 1.74, "stable_charges": [1, 0], "transition_levels": [{"charges": "+1/0", "above_valence_band_eV": 1.73, "below_conduction_band_eV": 0.01, "kind": "shallow donor"}]}, "structure": {"cell": {"a": 4.871, "c": 17.063}, "sites": [["Sr", "2a", 0, 0, 0], ["Sr", "2a", 0, 0, 0.3498], ["Sr", "4b", 0, 0.5, 0.1608], ["Sb", "2a", 0, 0, 0.8039], ["As", "2a", 0, 0, 0.5317], ["O", "2a", 0, 0, 0.1465]], "relaxed_in": "r²SCAN+rVV10", "starting_structure": "a calculated one, made by putting other elements into a structure from the Materials Project or the Crystallography Open Database and relaxing it with the learned potential PET-OMat"}, "ground_state": {"method": "r²SCAN+rVV10", "program": "our DFT code", "energy_above_hull_meV_per_atom": 0, "magnetic_order": "none"}, "notes_on_the_results": {"notes": ["VASP then ran HSE06 on two of the defect's structures and on the perfect cell, with the atoms held. Those are the states that were stable in r²SCAN or might become so, and the hybrid hasn't tested any other charge. The valence-band top is the perfect cell's highest level, moved by r²SCAN's step from its k-point to the true top, and the gap of 1.7 eV is HSE06's by our DFT code. These values leave out spin–orbit coupling, which narrows the ground state's gap by 0.13 eV.", "As the Fermi level rises through the gap, the defect's charge goes from +1 to 0. (+1/0) is shallow: no deeper state of its electron was found, and a hydrogen-like model with a calculated band mass of 0.28 free-electron masses binds it by roughly 0.011 eV. No negative state was found to be stable in the gap.", "Counting from the valence-band top, the study from r²SCAN+rVV10's energies, in the same gap, has (+1/0) shallow, about 0.011 eV from the conduction-band bottom by a hydrogen-like model.", "At a charge of +1, it has 2 O at 2.24 Å, 2 As at 3.06 Å and 2 Sb at 3.40 Å, where Sr had 2 O at 2.45 Å, 2 As at 3.28 Å and 2 Sb at 3.45 Å.", "The 4f electrons of Ho are held in the core, so any band edge, level or trapping that they would bring is left out. At a charge of −1 the extra electrons spread widely from each of the search's usual starting structures that settled in PBEsol, whose conduction band lies too low. So three distorted starting structures were relaxed again at a k-point where that band lies 0.29 eV higher. None gave a settled structure with those electrons localised in the gap. A DX centre isn't ruled out."]}, "run_times": {"this_property": ["Our DFT code, r²SCAN single point, 2 runs (7 atoms): 9 s (75 k-points) and 14 s (243 k-points) on 4 vCPUs (AMD EPYC).", "Our DFT code, r²SCAN single point with band energies, 6 runs (7 atoms, 75 k-points): from 7 s (bands at 6 k-points) to 19 s (bands at 50 k-points) on 4 vCPUs (AMD EPYC), summing to 62 s.", "Our DFT code, HSE06 single point (7 atoms, 72 k-points): 33 s on 16 vCPUs (AMD EPYC).", "Our DFT code, r²SCAN single point with band energies (7 atoms, 147 k-points, bands at 4 k-points): 13 s on 4 vCPUs (Intel Xeon).", "Our DFT code, r²SCAN DFPT Γ-point phonons, permittivity and Born charges with their ground state (7 atoms, 72 k-points, 576-point k-mesh for the density and further k-points of its own for the field's response): 1.9 min on 16 vCPUs (Intel Xeon).", "pydefect, finite-size charge corrections, 28 runs: 2 to 5 s each on 4 vCPUs, summing to 76 s.", "Its runs, timed or not, include those on the perfect crystal, and the semilocal search for the defect's structures."]}}